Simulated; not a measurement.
{"formula": "Ba2Ge5Si3O18", "space_group": "P-6", "property": "second-order optical susceptibility", "method": {"name": "r²SCAN perturbation theory to third order, for the electrons at low frequency with the ions held", "program": "The DFT code, with our own scripts for the figures over directions", "known_error": "In our tests on 17 crystals with gaps over 1.5 eV in r²SCAN, a main entry was typically 15% from the one measured with infrared light and at worst 3 times it, in NaNO₂, and small entries were far rougher."}, "notes": ["The response has local fields but no excitons, and keeps r²SCAN's own gap, which is about 4.2 eV on its k-mesh, though a mesh can miss the band edges.", "d is half of χ⁽²⁾, in Voigt's notation with x along a and z along c. Symmetry, and Kleinman's at low frequency, gives the entries that aren't listed, and all change sign in the inverted crystal.", "A powder's d is Kurtz and Perry's root mean square over orientations, which ignores phase matching. The largest d is a size, without its sign.", "Miller's ratio is the powder's d over the cube of the mean linear susceptibility.", "The remaining notes are on the crystal's structure and ground state.", "The gap in r²SCAN is typically 20 to 30% too narrow, by our tests."], "values": {"powder_d_pm_per_V": 0.15, "largest_d_with_pump_and_harmonic_polarised_alike_pm_per_V": 0.22, "light_polarised_for_that_d": "at θ = 90° from z and φ = −27° from x", "d_pm_per_V": {"d22": 0.22, "d11": 0.04}, "refractive_indices_for_light_polarised": {"across c": 1.721, "along c": 1.704}, "miller_ratio_pm_per_V": 0.021}, "structure": {"cell": {"a": 6.692, "c": 9.763}, "sites": [["Ba", "2g", 0, 0, 0.2532], ["Ge", "2h", "1/3", "2/3", 0.2579], ["Ge", "3j", 0.4496, 0.0247, 0], ["Si", "3k", 0.457, 0.4153, 0.5], ["O", "3j", 0.3845, 0.2518, 0], ["O", "3k", 0.4105, 0.1481, 0.5], ["O", "6l", 0.0987, 0.6666, 0.3628], ["O", "6l", 0.1152, 0.4237, 0.1487]], "relaxed_in": "r²SCAN", "starting_structure": "a calculated one from the Materials Project"}, "ground_state": {"method": "r²SCAN", "program": "dft", "energy_above_hull_meV_per_atom": 12, "magnetic_order": "none"}, "run_times": {"this_property": ["r²SCAN DFPT Raman tensors and χ⁽²⁾ with their ground state (28 atoms, 18 k-points, further k-points of its own for the field's response): 83 s on 16 vCPUs (AMD EPYC)."]}}